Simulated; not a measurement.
{"property": "core-level binding energies and their shifts (XPS)", "surface": "bare Cu(111)", "species": "C2H4 (ethylene), adsorbed whole. 2 of its C are each bonded to 1 Cu of the surface.", "structure_from": "r²SCAN+rVV10 in our DFT code relaxed it, after a search with a learned potential. It's the lowest structure found in which the adsorbate stays whole, and its reactions, which may lead lower, weren't searched for. In that functional it lies at -0.63 eV from the clean slab and the free adsorbate.", "series": ["Core levels after adsorption of the C2 hydrocarbons on bare Cu(111), changing the order of the C–C bond", "Core levels after adsorption of C2H4 on the close-packed faces of bare metals, changing the metal", "Core levels after adsorption of C2H4 on the metals, nitrides and oxides that meet in selective deposition, changing the surface"], "slab": "The slab was cut from the bulk crystal, with 4 atomic layers. The lowest 2 are held at the bulk's places. Here its cell has 64 Cu, 2 C and 4 H in all, on 0.88 nm², which makes 1.14 of the added species per nm².", "definition": "A binding energy is the energy that takes one electron out of that atom's core shell, with the other electrons relaxed and the nuclei held, as in the main line of an X-ray photoelectron spectrum (XPS). It counts from the Fermi level. For a shift from a gas, the clean face's work function is added. A shift is this line less the other, so that a positive one is a higher binding energy. Its initial-state part is the change in the depth of the shell's Kohn–Sham level without a hole, and its final-state part is the rest, which is negative where the hole is better screened. Satellites, multiplets and vibrations are left out.", "method": "Plane-wave PAW DFT in VASP 6.6.1, in r²SCAN, RPBE and PBEsol, all on that one structure, with a cutoff of 450 eV, real-space projectors, Gaussian smearing of 0.15 eV, a shifted 4×4 mesh, and the Coulomb kernel cut off across the vacuum. The PAW files are Cu, C and H. Each energy is the difference of two self-consistent total energies, with and without the hole (ΔSCF). The hole is spherical and has no spin, and the rest of the core is frozen. The runs have no spin. The electron goes to the Fermi level. Our own classical correction, for a charge and its mirror image with the calculated dipole, takes out the repulsion of the hole's periodic images. Charges are Bader's, from critic2, and count the hole's own. They're only a rough guide to a shift, since a hole makes its atom's basin swell, and the border between two atoms of one element moves easily. So a species' gain of Bader electrons overstates what the hole draws from the slab, most of all where its atom is bonded to the surface. A bond here is a distance within about 0.4 Å of the sum of two covalent radii.", "scale": "The calculation gives only differences, so each functional is made to match one measured line of each element, which no shift depends on: C 1s at 290.84 eV in CH4 gas (as given by Wang and Chong, 2025); Cu 2p3/2 at 932.7 eV from the Fermi level in copper (as given by the X-Ray Data Booklet).", "known_errors": "Our lab check was on faces of metals, clean and with atoms or small molecules. r²SCAN missed 19 measured shifts of the substrate's own top atoms by 0.07 eV on average, or 20% of their mean size (RPBE by 0.06 eV and PBEsol by 0.06 eV), and by 0.1 at most, and had the right sign in 15 of the 15 of 0.2 eV or more. It missed 34 binding energies by 0.20 eV on average, or 0.05% (RPBE by 0.26 eV and PBEsol by 0.27 eV), and by 0.7 at most. In a change of those from one species or surface to another it missed by 0.29 eV, or 23% of the changes' mean size. That met our own marks. On the molecules by which we chose the PAW files, r²SCAN's shifts differed on average from those of all-electron PySCF, whose whole core relaxes, by 0.05 eV for C (1%; 10 molecules; 0.03 eV in the final-state part alone) and 0.09 eV for Cu (16%; 3 molecules; 0.10 eV in the final-state part alone). In tests on Al, Cu or Ru, a line moved by 0.02 eV on average and 0.07 at most with the holes twice as far apart, at the same coverage (6 holes, in PBEsol); by 0.01 eV on average and 0.02 at most with a finer k-mesh (6 holes, in PBEsol); by 0.04 eV on average and 0.14 at most with a cutoff of 600 eV and exact projectors (6 holes, in r²SCAN). At the top of a tall species the holes' distance moved one by 0.11 eV. No thicker slab of a metal was tested. No shift of a surface species from a free molecule was checked against measurements, and such a one also has the error of the face's vacuum level. The lines are for this coverage, and include the field of the species in the other cells. In three PBEsol tests outside metals, a quarter of the coverage moved a line by 0.14 to 0.37 eV, or 14 to 27% of the species' change to the vacuum level. A line also depends on its structure: bonds 0.02 Å shorter moved one molecule's Hf 4f by 0.22 eV.", "substrate": {"about": "Its own lines are of a hole in a supercell of 64 atoms of the bulk crystal, at the slab's calculated lattice. The scales' crystals have lattices of their own, so even a pure metal's line can differ a little from the one that sets its scale.", "binding_energy_eV": {"Cu 2p3/2": {"r²SCAN": 932.8, "RPBE": 932.81, "PBEsol": 932.81}}, "clean_face's_work_function_eV": {"r²SCAN": 4.85, "RPBE": 4.61, "PBEsol": 4.92}, "work_function_with_the_species_in_r²SCAN_eV": 4.22}, "lines": [{"line": "C 1s", "atom": "C1", "which_is": "C in C2H4, bonded to 2 H and C, and to Cu of the surface", "atoms_like_it_with_itself": 2, "bond_lengths_ang": {"H": [1.08, 1.08], "C": [1.38], "surface Cu": [2.19]}, "height_over_the_clean_face's_outermost_heavy_atom_ang": 2.3, "binding_energy_eV": {"r²SCAN": 284.0, "RPBE": 283.99, "PBEsol": 284.04}, "shifts": [{"from": "free C2H4's C bonded to 2 H and C", "eV": {"r²SCAN": -1.98, "RPBE": -2.21, "PBEsol": -1.97}, "initial-state_part_in_r²SCAN_eV": 1.79, "final-state_part_in_r²SCAN_eV": -3.77}], "in_r²SCAN": {"bader_charge_without_and_with_the_hole_e": [-0.19, -1.26], "species'_gain_of_bader_electrons_with_the_hole": 0.81, "correction_for_the_hole's_images_already_included_eV": -0.01}}, {"line": "Cu 2p3/2", "atom": "Cu2", "which_is": "surface Cu bonded to 9 Cu, and to 2 C of the species", "atoms_like_it_with_itself": 1, "bond_lengths_ang": {"Cu": "2.54 to 2.62", "species C": [2.19, 2.19]}, "height_over_the_clean_face's_outermost_heavy_atom_ang": 0.2, "binding_energy_eV": {"r²SCAN": 933.02, "RPBE": 933.01, "PBEsol": 933.01}, "shifts": [{"from": "the substrate's own line", "eV": {"r²SCAN": 0.21, "RPBE": 0.2, "PBEsol": 0.2}, "initial-state_part_in_r²SCAN_eV": 0.33, "final-state_part_in_r²SCAN_eV": -0.12}], "in_r²SCAN": {"bader_charge_without_and_with_the_hole_e": [0.13, 0.6], "correction_for_the_hole's_images_already_included_eV": 0.0}}], "agreement_of_the_functionals": {"shifts_whose_sign_they_agree_on": 2, "shifts_whose_sign_they_disagree_on": 0, "their_mean_span": "0.13 eV, or 12% of the shifts' mean size"}, "clean_face's_top_atoms'_binding_energies_in_r²SCAN_eV": ["Cu bonded to 9 Cu, 0.0 Å deep: 932.48", "Cu bonded to 12 Cu, 2.0 Å deep: 932.77"], "structure": {"about": "In Å, with z along the outward normal. The atoms with lines are numbered, and the rest of the species and the slab's nearest atoms follow.", "cell_ang": [[10.07, 0.0, 0.0], [-5.035, 8.721, 0.0], [0.0, 0.0, 19.0]], "atoms": ["C1 0.00 0.00 0.00", "Cu2 -0.59 0.34 -2.08", "C -1.19 0.69 -0.01", "H -1.20 1.77 0.13", "H -2.13 0.17 0.14", "H 0.01 -1.07 0.15", "H 0.94 0.52 0.15", "Cu -3.12 0.33 -2.28", "Cu -1.85 2.54 -2.28", "Cu 1.95 0.34 -2.28", "Cu 0.69 -1.86 -2.28", "Cu 0.69 2.55 -2.30", "Cu -1.86 -1.87 -2.30", "Cu -1.81 1.05 -4.26", "Cu 0.67 1.05 -4.27", "Cu -0.57 -1.10 -4.27"]}, "run_times": ["the ground state of a slab in VASP, in PBEsol and then RPBE and then r²SCAN (70 atoms): 1,103 s on 16 vCPUs (Intel Xeon).", "a core hole of a slab in VASP, in PBEsol and then RPBE and then r²SCAN, 2 runs (70 atoms): 1,183 to 1,257 s each on 16 vCPUs (AMD EPYC, Intel Xeon)."]}